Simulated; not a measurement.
{"formula": "Fr4Pd(PO4)2", "space_group": "P-1", "property": "band gap", "method": {"name": "HSE06, without phonons or spin–orbit coupling, but for the values that name the coupling", "program": "dft", "known_error": "We have no test on such crystals, and in our tests on nine compounds of Pd, Pt or Ir without moments, none an oxide, fluoride or chloride, HSE06 missed the measured gap by 0.3 eV on average, either way."}, "notes": ["If this gap lies between the filled and the empty d levels of Pd, excitations within that shell can absorb light far below it.", "The change that spin–orbit coupling makes to the gap is from HSE06 made self-consistent with it.", "Coordinates of k are in the reciprocal axes of the conventional cell.", "The remaining notes are on the crystal's structure and ground state.", "Nearly all the compounds of Fr from which the hull is built are copies of like elements' compounds, so a missing competing phase is likelier than usual."], "caution": "The crystal's structure or ground state is in some doubt; see the notes after the results.", "structure": {"cell": {"a": 6.466, "b": 7.363, "c": 7.834, "alpha": 81.34, "beta": 71.22, "gamma": 72.56}, "sites": [["Fr", "2i", 0.2932, 0.7733, 0.5094], ["Fr", "2i", 0.3247, 0.2991, 0.1107], ["Pd", "1a", 0, 0, 0], ["P", "2i", 0.1324, 0.2436, 0.724], ["O", "2i", 0.1157, 0.7674, 0.1579], ["O", "2i", 0.1736, 0.2145, 0.5271], ["O", "2i", 0.2767, 0.0614, 0.8136], ["O", "2i", 0.183, 0.4224, 0.7539]], "relaxed_in": "r²SCAN", "starting_structure": "a guess, made by putting other elements into another crystal's structure, with its cell estimated from like compounds, by learned potentials and a fit to DFT's volumes"}, "values": {"band_gap_eV": 3.95, "gap_type": "indirect, but nearly direct", "valence_top_at": "zone-boundary point k = (0.5, 0.5, 0.5)", "conduction_bottom_at": "zone-boundary point k = (0, 0.5, 0.5)", "least_direct_gap_eV": 3.96, "least_direct_gap_at": "zone-boundary point k = (0, 0.5, 0.5)", "band_gap_with_spin_orbit_eV": 3.94, "least_direct_gap_with_spin_orbit_eV": 3.96}, "ground_state": {"method": "r²SCAN", "program": "dft", "energy_above_hull_meV_per_atom": 0, "band_gap_eV": 2.4, "band_gap_with_spin_orbit_eV": 2.39, "magnetic_order": "none"}, "notes_on_the_results": {"notes": ["The remaining notes are on the crystal's structure and ground state.", "The crystal's relaxation moved far from the starting structure."]}, "run_times": {"this_property": ["HSE06 single point with band energies (15 atoms, 36 k-points, bands at 6 k-points): 52 s on 32 vCPUs (Intel Xeon).", "HSE06 single point with band energies (15 atoms, 12 k-points, bands at 2 k-points): 11 s on 16 vCPUs (Intel Xeon).", "HSE06+SOC single point with band energies (15 atoms, 12 k-points, bands at 2 k-points): 12 min on 32 vCPUs (Intel Xeon).", "Together these used 6.9 vCPU-hours."]}}